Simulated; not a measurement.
{"formula": "VRhPd", "space_group": "I4mm", "property": "magnetic ordering temperature, exchange couplings and magnons", "method": {"name": "r²SCAN linear response, with a classical Monte Carlo", "program": "The DFT code and UppASD 6.0.2"}, "notes": ["The spins are turned slightly, with all the electrons free to relax, and the energy is mapped on E = −Σ J e·e over pairs of unit vectors, so a positive J favours parallel spins.", "The model leaves out anisotropy, which can hold a collinear order against a small gain.", "The Curie–Weiss temperature is much rougher than an ordering temperature, and can have the wrong sign where couplings compete.", "A coupling's neighbours are the number of such pairs that an atom of its first site has, on average.", "The remaining notes are on the crystal's structure and ground state.", "A non-collinear magnetic order, of which none was calculated, may be lower.", "r²SCAN can give a metal moments that are too large, or that the real one lacks, and can choose the wrong order."], "caution": "Some of these results are doubtful; see the notes after them.", "values": {"neel_temperature_K": null, "mean_field_temperature_K": null, "curie_weiss_temperature_K": -56, "model_keeps_the_order": false, "magnon_bandwidth_meV": null, "mean_spins_with_what_they_induce_μB": {"V": 0.87}, "chief_couplings": [{"pair": "V–V", "distance_Å": 2.75, "neighbours": 2, "spins": "opposed", "J_meV": 10.1}, {"pair": "V–V", "distance_Å": 2.75, "neighbours": 2, "spins": "parallel", "J_meV": 3.7}, {"pair": "V–V", "distance_Å": 3.89, "neighbours": 2, "spins": "opposed", "J_meV": -2.5}, {"pair": "V–V", "distance_Å": 3.89, "neighbours": 2, "spins": "parallel", "J_meV": -0.8}, {"pair": "V–V", "distance_Å": 5.5, "neighbours": 4, "spins": "opposed", "J_meV": -10.4}, {"pair": "V–V", "distance_Å": 5.89, "neighbours": 6, "spins": "33% opposed", "J_meV": -0.7}, {"pair": "V–V", "distance_Å": 5.89, "neighbours": 2, "spins": "parallel", "J_meV": -0.2}, {"pair": "V–V", "distance_Å": 6.15, "neighbours": 8, "spins": "half opposed", "J_meV": {"from": -1.9, "to": 3.2}}, {"pair": "V–V", "distance_Å": 8.26, "neighbours": 2, "spins": "opposed", "J_meV": 2.8}, {"pair": "V–V", "distance_Å": 8.26, "neighbours": 2, "spins": "parallel", "J_meV": -0.2}, {"pair": "V–V", "distance_Å": 11.01, "neighbours": 4, "spins": "parallel", "J_meV": 1.2}]}, "structure": {"cell": {"a": 2.752, "c": 11.119}, "sites": [["V", "2a", 0, 0, 0], ["Rh", "2a", 0, 0, 0.3525], ["Pd", "2a", 0, 0, 0.6661]], "relaxed_in": "r²SCAN", "starting_structure": "a calculated one from the Alexandria database"}, "ground_state": {"method": "r²SCAN", "program": "dft", "energy_above_hull_meV_per_atom": 67, "magnetic_order": "antiferromagnetic"}, "notes_on_the_results": {"notes": ["With all its spins parallel, the crystal lies 13 meV per spin above this order in r²SCAN, which is far less than in the model. So its spins don't follow the model, and none of these values can be relied on.", "In this calculation it is a metal.", "All of one atom's couplings add up to: V +17.7 meV. In such a sum each counts as positive where it favours this order. The model fades them out between 12 and 24 Å, and each sum is of the faded ones, though the chief couplings are given whole. Pairs that the crystal's symmetry relates have different couplings in this order, which no Heisenberg model on a rigid lattice would give. One cause may be that the order strains the cell, so that the pairs' lengths differ from those listed by up to 0.05 Å. The couplings are therefore averaged, and then add up to: V +41.2 meV. In the model, parallel spins lie 28 meV per spin above this order, with the structure held.", "Cooled in UppASD, the model ends in a spiral or canted state, 2.2 meV per spin below this order. That gain is 9.6% of the cooled state's energy. In that state the V–V pairs at 2.75 Å that are parallel in this order have a mean cosine of −0.09, and the V–V pairs at 2.75 Å that are opposed in this order have a mean cosine of −0.09. That is for the averaged couplings. With those that were calculated, a small turn lowers this order's energy markedly, so a canted state or another order may lie lower.", "In a classical Monte Carlo (UppASD) the cooled state orders at 106 K, against 176 K in mean field. Since that state isn't the collinear order that was calculated, neither of its temperatures is given as a value. Couplings from small turns may not hold so far from the calculated order, so they suggest only that turning some spins would lower it. In one direction its order has next to no stiffness, since its layers or chains are hardly coupled or since couplings cancel, and a lone layer or chain of such spins never quite orders. So the Monte Carlo's figure is only an estimate: the temperature at which the order spreads across the finite sample that was simulated, or across one of its layers. Whether and where the real crystal orders would depend on its anisotropy and on quantum fluctuations, which are left out.", "The response is on a k-mesh of 756 points, with a smearing of 0.1 eV.", "A metal's distant couplings converge slowly. In our test on 142 metals of up to 16 atoms, by the force theorem, a k-mesh 1.5 times as fine, with the couplings faded out by 36 Å, changed the mean-field temperature by a median 1%. It changed those stiffnesses and magnon speeds that we would give as values by a median 3%, and one in ten by over 14%, and it reversed the order's stability against small turns in 9 of the metals.", "The remaining notes are on the crystal's structure and ground state.", "In its magnetic order, a distortion strains the crystal by up to 0.2% and shifts atoms by up to 0.02 Å, which is averaged out in the structure that is given."]}, "run_times": {"this_property": ["r²SCAN single point (12 atoms, 96 k-points, spin-polarised, light settings): 32 s on 4 vCPUs (Intel Xeon).", "r²SCAN single point with exchange couplings (12 atoms, 756 k-points, spin-polarised): 19 min on 60 vCPUs (Intel Xeon).", "UppASD, classical Heisenberg Monte Carlo temperature scan with the model's ground state (4 spins and 2,712 couplings per cell, supercells of some thousands of spins): 18 min on 4 vCPUs (AMD EPYC).", "Together these used 20 vCPU-hours."]}}